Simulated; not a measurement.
{"title": "A matched pair for the selective deposition of HfO₂: Hf(MeCp)₂Me(OMe), with AcOH as the inhibitor, on W(110) and on Si₃N₄", "precursor": "Hf(MeCp)₂Me(OMe) [methoxo(methyl)bis(methylcyclopentadienyl)hafnium]", "inhibitor": "AcOH [acetic acid]", "co-reactant": "H₂O [water]", "series": ["Selective deposition: each precursor, after AcOH [acetic acid], on two surfaces. The first is bare W(110), and the second is amorphous Si₃N₄ with 4.3 NH₂ and 4.3 NH per nm²", "Selective deposition: Hf(MeCp)₂Me(OMe) [methoxo(methyl)bis(methylcyclopentadienyl)hafnium], after each inhibitor, on two surfaces. The first is bare W(110), and the second is amorphous Si₃N₄ with 4.3 NH₂ and 4.3 NH per nm²"], "method": "Plane-wave PAW DFT, on periodic slabs. Learned potentials quenched any glass and proposed the poses and paths, and r²SCAN+rVV10 refined the lowest, so it gives the structures, bond lengths and charges. The other functionals' energies are single points on those structures, with hybrids only where the slab has a gap. A lower pose or path may exist, and only a few sorts of first reaction were searched. On a layer those were up to three sorts at what is left of the surface, and one attack on the inhibitor.", "known_errors": "Such calculations failed our test of whether they predict a measured selectivity. A kinetic rule, which we fixed beforehand, turned their energies into a call of growth on one surface, on the other, or with no selectivity. It was right for 22 of 50 published cases (44%), where always saying “no selectivity” is right for 25. Of the 25 selective cases it got 6 and had 3 backwards, and it called 9 of the other 25 selective. Where all the functionals agreed it was right for 19 of 38. On 24 further cases it got 11, as does that same guess. This tests the slabs, the energies and that rule together, and says nothing of any one energy's accuracy. The simpler comparisons of rates that are given here weren't tested themselves, and neither they nor the methods' agreement should be read as a forecast of whether or where a film grows. Each surface is one small, ideal patch, which is taken to stay as it is. A rate is that of the most reactive site that was found, however scarce, so a face with few such sites can seem as reactive as one with many. Steps, grain boundaries, dirt, later reactions, the precursor's decomposition in the gas and the growth of nuclei are left out, so a ratio of first steps' rates isn't a film's selectivity. This method's transition states missed our check against measurements: r²SCAN+rVV10 put 18 of 19, mostly of small molecules on silicon and metals, lower against the gas than experiments do, and was off by 0.38 eV on average (76% of their mean size, or 3.7 decades in a rate at 250 °C), and rev-vdW-DF2 by 0.30 eV (59%). A second check judged r²SCAN+rVV10's mean errors by pass marks that we fixed beforehand. Its measurements are mostly of small molecules, and its desorptions mostly of weakly bound ones, near 200 K. The 55 free-energy barriers to desorption from metals were 22% off, mostly too high, which passes, but is no better than guessing one value for all (rev-vdW-DF2 was 30% off, mostly too low, and misses). Without Au and Ag r²SCAN+rVV10's error is 32%, which would miss. The 31 on bare oxides and graphite were 18% off, which passes (rev-vdW-DF2 was 29% off, and misses). The 20 prefactors of desorption were 1.5 decades off, mostly too high, which only just passes, but is no better than guessing one value for all. The 16 free-energy barriers to a first reaction on metals were 26% off, mostly too low, which misses (rev-vdW-DF2 was 26% off, mostly too low, and misses). The 14 free-energy barriers to a layer's decomposition on metals were 51% off, mostly too high, which misses, and is no better than guessing one value for all (rev-vdW-DF2 was 50% off, and misses). The worst was four times too high, in a perfect layer that left its fragments no free site, and 3 more layers gave no value. The 10 chances that a precursor reacts at a collision were 4.2 decades off, too high in 8, which misses, and is no better than guessing one value for all (rev-vdW-DF2 was 4.0 decades off, too high in 8, and misses). About half of those references are our estimates from the dose that saturates a face, whereas the calculation is for its best site. The 12 chances that H₂ or CH₄ reacts at a collision with a metal were 1.6 decades off, too high in 12, which passes (rev-vdW-DF2 was 1.0 decades off, too high in 10, and passes). The 43 full layers' densities were 27% off, which misses. On metals the outcome was right for 42 of 43 molecules that react on heating, and 18 of 27 that leave whole, which misses. Another 5 of its slowest cases hadn't ended. No rate was checked for a precursor of Mo, Ru or Hf, on a native oxide, or for any precursor on a layer. The Si₃N₄ slab isn't in its lowest form. The values here count from the slab as it was prepared, unless they say otherwise.", "definitions": "Energies are electronic ones, in eV, with no zero-point term. A binding energy, a top and a reaction energy count from the surface and the molecule apart, and are negative where they lie lower. A reaction's top is its highest saddle, or what stands in for one, and its products may lie higher still. Its barrier is that top above the whole molecule's bound state, as it's given. No barrier was searched between that state and the gas or a path's start, so the desorption barrier is taken as the binding's size. A reaction's values are those of the site where its path was followed, and its product may lie lower at another. A table of the fastest reaction's rates takes each method's own fastest at each temperature. But on a layer each reaction's way in from the gas was followed too, and gives the top where it's the harder step. A layer's loss counts from the intact layer, with any co-reactant apart. It's that of one of the better-held molecules, so a weaker one may go sooner, and the last ones later. A method that has no value for it is given r²SCAN+rVV10's in the fates. Those and the uptakes are a freshly dosed layer's, before any co-reactant. A star marks what is bound to the surface, and ·H a molecule or ligand that has taken up a hydrogen.", "rates": {"about": "Rates are by transition-state theory, from each named method's energies on r²SCAN+rVV10's structures, with a value for each temperature. The spread is the range of the methods' logarithms. rev-vdW-DF2 and optB88-vdW are close kin, so their agreement shows little. Gases are ideal, with their translation, rigid rotation, symmetry number and spin. Calculated vibrations are r²SCAN+rVV10's harmonic ones, of the whole molecule and of the surface's light atoms that it engages. A small imaginary one counts as real, and any under 50 cm⁻¹ is raised to that. Estimated vibrations come from a rule of ours, which turns a gas's rigid motions into soft vibrations and is fitted to calculated ones, so their prefactors are only typical ones. On 919 calculated states, most of them outside that fit, it misses the free energy's thermal part by 12% on average (about 13-fold in a rate at 280 °C), and by far more with bulky ligands, so it's shifted to match a like calculated state where there is one. For a bulky precursor that is bonded or reacting on an insulator's layer, that shift instead comes from fits of ours to how tightly its structure is held, made on about 4,000 calculated states. With each face left out in turn, they miss those states' thermal part by 5% on average (about threefold in a rate at 250 °C). They're less sure in the most crowded states, and at a top that is no saddle. On a conductor's layer the same fits are used, and are less sure, since they were made on insulators. They're corrected there by half of their mean miss on the clean face, for that precursor or else for others. Every site is taken to cover 0.2 nm², to match the calculated one, to ignore its neighbours and to trap each molecule that strikes it while it's empty. Desorption follows from that by detailed balance. “At once” marks a constant over kT/h, about 10¹³ s⁻¹, where this theory fails and no spread is given. A reaction's rate is how fast an unreacted site is converted for good, if that were its only reaction. A product can fall back until its by-product leaves, or until a further step uses it up, which is assumed to take a second. Only the time that a site spends unreacted is counted, so a rate can exceed that step's. A layer's group that leaves as a molecule counts as lost only once it's in the gas. An H atom that splits off an arriving molecule on a metal is assumed not to return. The rate includes the wait for a molecule, so it can't exceed the collisions, and methods that all reach that limit may still differ on the barrier. Tunnelling, other conformers and a weakly bound molecule's free gliding are left out, so the spread isn't the whole error. These are single steps on an ideal face, and not rates of growth.", "celsius": [150, 250, 350], "pressures_Pa": {"precursor": 10, "inhibitor": 100, "co-reactant": 100}}, "surfaces": {"W(110)": {"is": "bare W(110)", "work_function_eV": {"r²SCAN+rVV10": 4.99}}, "Si₃N₄": {"is": "amorphous Si₃N₄ with 4.3 NH₂ and 4.3 NH per nm²", "note": "This is one patch of 1.2 nm² of one glass, whose sites differ from each other and from other patches'. Its top has tetrahedra that share an edge, which may be unusually reactive.", "slab's_band_edges_from_the_vacuum_eV": {"r²SCAN+rVV10": {"highest_filled": -4.53, "lowest_empty": -0.76}, "HSE06-D3(BJ)": {"highest_filled": -5.15, "lowest_empty": -0.75}}}}, "precursor_on_the_clean_surfaces": {"Si₃N₄": {"cell": "1.16 nm², 105 atoms before the gas, 1×1 k-points and 540 eV", "whole_molecule": {"held_by": "1 hydrogen bond between its O and the face's H", "shortest_distances_Å": {"its O to the face's H": 2.02}, "bader_charge_of_the_bound_molecule_e": 0.0, "binding_energy_eV": {"r²SCAN+rVV10": -1.04, "rev-vdW-DF2": -0.92, "optB88-vdW": -1.24, "HSE06-D3(BJ)": -1.2, "ωB97M-V": -1.17, "spread": "0.32 eV (31%)"}, "vibrations": "calculated", "desorption": {"log10_prefactor_per_second_at_250_C": 19.7, "log10_rate_constant_per_second": {"r²SCAN+rVV10": [8.5, 10.7, 12.1], "rev-vdW-DF2": [10.1, 11.9, "at once"], "optB88-vdW": [6.3, 8.8, 10.6], "HSE06-D3(BJ)": [6.7, 9.2, 10.9], "ωB97M-V": [7.0, 9.5, 11.1], "spread": [3.8, 3.1, null]}}}, "fastest_reaction_by_r²SCAN+rVV10_at_250_C": {"equation": "N–H* + Hf(MeCp)₂Me(OMe) → N–Hf(MeCp)₂Me* + MeOH", "sort": "exchange of its OMe with the face's N–H", "lengths_at_its_top_Å": {"N–H, parting": 1.39, "H–O, forming": 1.12, "Hf–N, forming": 2.31}, "reaction_energy_with_the_by_product_in_the_gas_eV": {"r²SCAN+rVV10": -0.12, "rev-vdW-DF2": -0.03, "optB88-vdW": -0.28, "HSE06-D3(BJ)": -0.44, "ωB97M-V": -0.35, "spread": "0.41 eV (342%)"}, "desorption_barrier_of_the_by_product_eV": {"r²SCAN+rVV10": 0.32, "rev-vdW-DF2": 0.24, "optB88-vdW": 0.33, "HSE06-D3(BJ)": 0.27, "ωB97M-V": 0.28, "spread": "0.09 eV (28%)"}, "vibrations": "calculated", "log10_prefactor_per_second_at_250_C": 10.8}, "other_reactions": [{"equation": "N–H* + Hf(MeCp)₂Me(OMe) → N–Hf(MeCp)₂(OMe)* + CH₄", "r²SCAN+rVV10": {"reaction_energy_with_the_by_product_in_the_gas_eV": -1.95}}]}}, "inhibitor_on_the_clean_surfaces": {"W(110)": {"doubts": ["Some of these results are doubtful; see the notes after them."], "whole_molecule": {"held_by": "1 bond between its C and the face's W and 3 bonds between its O and the face's W", "shortest_distances_Å": {"its C to the face's W": 2.2, "its O to the face's W": 2.11}, "its_most_stretched_bond": "C–O, by 21%", "bader_charge_of_the_bound_molecule_e": -1.06, "binding_energy_eV": {"r²SCAN+rVV10": -2.12, "rev-vdW-DF2": -1.82, "optB88-vdW": -1.83, "spread": "0.30 eV (14%)"}, "vibrations": "calculated", "desorption": {"log10_prefactor_per_second_at_250_C": 18.9, "log10_rate_constant_per_second": {"r²SCAN+rVV10": [-5.9, -1.2, 2.0], "rev-vdW-DF2": [-2.4, 1.7, 4.5], "optB88-vdW": [-2.5, 1.6, 4.4], "spread": [3.5, 2.9, 2.5]}}}, "fastest_reaction_by_r²SCAN+rVV10_at_250_C": {"equation": "AcOH → OAc* + H*, by O–H scission", "sort": "scission of its O–H bond", "lengths_at_its_top_Å": {"O–H, parting": 1.28}, "bader_charge_of_the_gas's_atoms_at_its_end_e": -1.18, "vibrations": "calculated and estimated", "log10_prefactor_per_second_at_250_C": 15.1}, "other_reactions": [{"equation": "AcOH → C₂H₃O₂* + H*, by C–H scission", "doubts": ["Some of these results are doubtful; see the notes after them."], "notes_on_the_results": {"doubts": ["Its reaction energy is that of a lower form of the product, to which no way was calculated."]}}], "notes_on_the_results": {"doubts": ["The bound molecule has a bond far longer than in the gas (C–O, by 21%), so it's only loosely called whole."]}}, "Si₃N₄": {"cell": "1.16 nm², 105 atoms before the gas, 1×1 k-points and 540 eV", "whole_molecule": {"held_by": "1 hydrogen bond between its H and the face's N and 2 hydrogen bonds between its O and the face's H", "shortest_distances_Å": {"its H to the face's N": 1.56, "its O to the face's H": 1.89}, "its_most_stretched_bond": "O–H, by 8%", "bader_charge_of_the_bound_molecule_e": -0.1, "binding_energy_eV": {"r²SCAN+rVV10": -1.02, "rev-vdW-DF2": -0.93, "optB88-vdW": -1.04, "HSE06-D3(BJ)": -1.05, "ωB97M-V": -0.95, "spread": "0.12 eV (12%)"}, "vibrations": "calculated", "desorption": {"log10_prefactor_per_second_at_250_C": 18.2, "log10_rate_constant_per_second": {"r²SCAN+rVV10": [6.9, 9.0, 10.5], "rev-vdW-DF2": [7.9, 9.9, 11.2], "optB88-vdW": [6.6, 8.9, 10.3], "HSE06-D3(BJ)": [6.5, 8.8, 10.3], "ωB97M-V": [7.8, 9.8, 11.1], "spread": [1.4, 1.1, 0.9]}}}, "fastest_reaction_by_r²SCAN+rVV10_at_250_C": {"equation": "NH₂* + AcOH → OAc* + NH₃", "doubts": ["Some of these results are doubtful; see the notes after them."], "sort": "condensation of its O–H with the face's N–H group", "lengths_at_its_top_Å": {"O–H, parting": 1.55, "H–N, forming": 1.07, "Si–O, forming": 2.17}, "reaction_energy_with_the_by_product_in_the_gas_eV": {"r²SCAN+rVV10": -0.68, "rev-vdW-DF2": -0.58, "optB88-vdW": -0.68, "HSE06-D3(BJ)": -0.63, "ωB97M-V": -0.69, "spread": "0.11 eV (16%)"}, "desorption_barrier_of_the_by_product_eV": {"r²SCAN+rVV10": 0.33, "rev-vdW-DF2": 0.28, "optB88-vdW": 0.34, "HSE06-D3(BJ)": 0.29, "ωB97M-V": 0.34, "spread": "0.06 eV (18%)"}, "vibrations": "calculated and estimated", "log10_prefactor_per_second_at_250_C": 13.3, "notes_on_the_results": {"doubts": ["Its top has no imaginary vibration among the atoms that were moved, so it's very flat, or needs more of the face to move."]}}, "other_reactions": [{"equation": "AcOH → OAc* + H*, by O–H scission, opening one of the face's Si–N bonds", "notes_on_the_results": {"doubts": ["At 250 °C its product mostly falls back."]}}]}}, "inhibitor_layers": {"W(110)": {"molecules_in_the_cell": 11, "molecules_per_nm2": 7.4, "height_Å": 4.7, "bonds_to_the_face": {"O–W": {"for_each_molecule": 1.9, "mean_Å": 2.08}}, "share_of_the_face_hidden_from_above": 0.98, "widest_opening_from_above_Å": 0.5, "widest_opening_with_one_missing_Å": 0.9, "energy_of_adding_the_first_eV": {"r²SCAN+rVV10": -2.27, "rev-vdW-DF2": -2.1, "optB88-vdW": -2.2, "spread": "0.17 eV (7%)"}, "loss_by_heat": {"equation": "C₂H₃O₂* → C₂H₃O* + O*", "doubts": ["An acid's layer on a metal may also decompose by C–H scission, which wasn't searched, and so may go far sooner than this.", "Some of these results are doubtful; see the notes after them."], "reaction_energy_eV": {"r²SCAN+rVV10": 2.0, "rev-vdW-DF2": 1.94, "optB88-vdW": 1.96, "spread": "0.06 eV (3%)"}, "vibrations": "calculated and estimated", "log10_rate_of_crossing_its_top_per_molecule_per_second": {"r²SCAN+rVV10": [-12.4, -7.5, -4.1], "rev-vdW-DF2": [-11.5, -6.8, -3.5], "optB88-vdW": [-12.0, -7.2, -3.9], "spread": [0.9, 0.7, 0.6]}, "notes_on_the_results": {"doubts": ["By r²SCAN+rVV10 at 250 °C its product mostly falls back, so its rate of crossing is an upper limit on its decomposing by this path.", "In C₂H₃O₂* → C₂H₃O* + O* nothing was followed to the gas. Its products lie where the path ended, which may be far above their lowest places. So the molecule may decompose nearly as fast as it crosses that top.", "The layer is crowded, in that its weakest molecule gains 1.5 eV less than a lone one in r²SCAN+rVV10. Any one molecule's loss can relieve that, so a fast loss may only thin the layer."]}}, "loss_by_H₂O": {"equation": "C₂H₃O₂* + H₂O → AcOH + OH*", "doubts": ["Some of these results are doubtful; see the notes after them."], "reaction_energy_with_the_by_product_in_the_gas_eV": {"r²SCAN+rVV10": 1.15, "optB88-vdW": 1.14}, "the_same_with_the_product_settled_to_a_lower_form_which_the_rates_do_not_use_eV": {"r²SCAN+rVV10": 0.74, "rev-vdW-DF2": 0.55, "optB88-vdW": 0.64, "spread": "0.19 eV (26%)"}, "vibrations": "calculated", "log10_rate_per_molecule_per_second": {"r²SCAN+rVV10": [-23.5, -18.8, -15.6], "rev-vdW-DF2": [-25.2, -20.2, -16.8], "optB88-vdW": [-25.2, -20.1, -16.7], "spread": [1.7, 1.4, 1.2]}, "notes_on_the_results": {"doubts": ["Its saddle is DFT's version of a proposed path's top, and wasn't joined to the reactants and the product, so a higher one may lie on the way.", "The layer is crowded, in that its weakest molecule gains 1.5 eV less than a lone one in r²SCAN+rVV10. Any one molecule's loss can relieve that, so a fast loss may only thin the layer."]}}}, "Si₃N₄": {"form": "a layer of C₂H₃O₂ from AcOH, held by O–Si bonds, in place of some of the face's NH₂ (AcOH + NH₂* → C₂H₃O₂* + NH₃)", "molecules_in_the_cell": 5, "molecules_per_nm2": 4.3, "height_Å": 2.9, "bonds_to_the_face": {"O–Si": {"for_each_molecule": 1.0, "mean_Å": 1.67}}, "hydrogen_bonds": {"the face's N–H to its O": {"for_each_molecule": 0.6, "mean_Å": 2.16}}, "share_of_the_face_hidden_from_above": 0.73, "widest_opening_from_above_Å": 3.4, "widest_opening_with_one_missing_Å": 3.4, "face's_protons_left_in_the_cell": {"N–H": 5}, "energy_of_adding_the_first_eV": {"r²SCAN+rVV10": -0.74, "rev-vdW-DF2": -0.68, "optB88-vdW": -0.79, "HSE06-D3(BJ)": -0.7, "ωB97M-V": -0.77, "spread": "0.11 eV (15%)"}, "loss_by_heat": {"equation": "C₂H₃O₂* + H* → AcOH", "doubts": ["Some of these results are doubtful; see the notes after them."], "note": "In r²SCAN+rVV10 its top is crossed far faster than this, and the rate is set by the escape of what leaves.", "reaction_energy_with_the_by_product_adsorbed_eV": {"r²SCAN+rVV10": 1.95, "rev-vdW-DF2": 1.85, "optB88-vdW": 1.94, "HSE06-D3(BJ)": 1.97, "ωB97M-V": 2.05, "spread": "0.20 eV (10%)"}, "reaction_energy_with_the_by_product_in_the_gas_eV": {"r²SCAN+rVV10": 4.13, "rev-vdW-DF2": 3.84, "optB88-vdW": 4.05, "ωB97M-V": 4.24}, "vibrations": "calculated", "log10_rate_per_molecule_per_second": {"r²SCAN+rVV10": [-30.1, -20.9, -14.6], "rev-vdW-DF2": [-26.7, -18.1, -12.3], "optB88-vdW": [-29.2, -20.1, -14.0], "HSE06-D3(BJ)": [-30.4, -21.1, -14.9], "ωB97M-V": [-31.4, -21.9, -15.5], "spread": [4.7, 3.8, 3.2]}, "notes_on_the_results": {"doubts": ["One of its bonds parts where no saddle was located, so its saddle is that of another stage.", "Its saddle is very loose, or another motion's.", "The layer is crowded, in that its weakest molecule gains 0.3 eV less than a lone one in r²SCAN+rVV10. Any one molecule's loss can relieve that, so a fast loss may only thin the layer."]}}, "loss_by_H₂O": {"equation": "C₂H₃O₂* + H₂O → AcOH + OH*", "doubts": ["Some of these results are doubtful; see the notes after them."], "reaction_energy_with_the_by_product_in_the_gas_eV": {"r²SCAN+rVV10": -0.06, "rev-vdW-DF2": -0.08, "optB88-vdW": 0.02, "HSE06-D3(BJ)": -0.05, "ωB97M-V": 0.03, "spread": "0.11 eV"}, "vibrations": "calculated", "log10_rate_per_molecule_per_second": {"r²SCAN+rVV10": [-3.3, -2.5, -2.0], "rev-vdW-DF2": [-3.9, -3.0, -2.4], "optB88-vdW": [-3.5, -2.7, -2.1], "HSE06-D3(BJ)": [-5.0, -3.9, -3.1], "ωB97M-V": [-4.0, -3.1, -2.5], "spread": [1.7, 1.4, 1.1]}, "notes_on_the_results": {"doubts": ["One of its bonds parts where no saddle was located, so its saddle is that of another stage.", "The layer is crowded, in that its weakest molecule gains 0.3 eV less than a lone one in r²SCAN+rVV10. Any one molecule's loss can relieve that, so a fast loss may only thin the layer."]}}}}, "precursor_on_a_full_layer": {"W(110)": {"whole_molecule": {"held_by": "no bond or hydrogen bond, going by distances", "shortest_distances_Å": {"its H to an inhibitor's H": 2.28}, "height_of_its_Hf_above_the_undisturbed_layer's_highest_heavy_atom_Å": 4.1, "bader_charge_of_the_bound_molecule_e": 0.0, "binding_energy_eV": {"r²SCAN+rVV10": -0.65, "rev-vdW-DF2": -0.54, "optB88-vdW": -0.81, "spread": "0.27 eV (42%)"}, "vibrations": "estimated", "desorption": {"log10_rate_constant_per_second": {"r²SCAN+rVV10": [12.4, "at once", "at once"], "rev-vdW-DF2": ["at once", "at once", "at once"], "optB88-vdW": [10.5, 12.1, "at once"]}}}}, "Si₃N₄": {"cell": "1.16 nm², with 125 atoms in the slab and its layer, 1×1 k-points and a cutoff of 540 eV", "whole_molecule": {"held_by": "no bond or hydrogen bond, going by distances", "shortest_distances_Å": {"its H to an inhibitor's O": 2.47}, "height_of_its_Hf_above_the_undisturbed_layer's_highest_heavy_atom_Å": 2.3, "bader_charge_of_the_bound_molecule_e": 0.02, "binding_energy_eV": {"r²SCAN+rVV10": -0.86, "rev-vdW-DF2": -0.74, "optB88-vdW": -1.11, "HSE06-D3(BJ)": -0.87}, "vibrations": "estimated", "desorption": {"log10_prefactor_per_second_at_250_C": 18.8, "log10_rate_constant_per_second": {"r²SCAN+rVV10": [9.9, 11.6, 12.7], "rev-vdW-DF2": [11.2, 12.7, "at once"], "optB88-vdW": [6.8, 9.1, 10.7], "HSE06-D3(BJ)": [9.7, 11.5, 12.6], "ωB97M-V": [8.3, 10.4, 11.7], "spread": [4.4, 3.6, null]}}}, "fastest_reaction_by_r²SCAN+rVV10_at_250_C": {"equation": "N–H* + Hf(MeCp)₂Me(OMe) → N–Hf(MeCp)₂Me* + MeOH", "sort": "exchange of its OMe with the face's N–H", "lengths_at_its_top_Å": {"N–H, parting": 1.47, "H–O, forming": 1.12, "Hf–N, forming": 2.55}, "reaction_energy_with_the_by_product_in_the_gas_eV": {"r²SCAN+rVV10": 1.98, "rev-vdW-DF2": 2.12, "optB88-vdW": 1.75, "HSE06-D3(BJ)": 1.91, "ωB97M-V": 1.79, "spread": "0.37 eV (19%)"}, "desorption_barrier_of_the_by_product_eV": {"r²SCAN+rVV10": 0.85, "rev-vdW-DF2": 0.71, "optB88-vdW": 0.84, "HSE06-D3(BJ)": 0.64, "ωB97M-V": 0.87, "spread": "0.23 eV (27%)"}, "vibrations": "estimated", "log10_prefactor_per_second_at_250_C": 10.3}, "other_reactions": [{"equation": "N–H* + Hf(MeCp)₂Me(OMe) → N–Hf(MeCp)₂(OMe)* + CH₄", "r²SCAN+rVV10": {"reaction_energy_with_the_by_product_in_the_gas_eV": -0.32}}, {"equation": "[C₂H₃O₂]* + Hf(MeCp)₂Me(OMe) → Me* + [C₂H₃O₂]Hf(MeCp)₂(OMe), where the inhibitor's group is in square brackets", "doubts": ["Some of these results are doubtful; see the notes after them."], "r²SCAN+rVV10": {"reaction_energy_with_the_by_product_in_the_gas_eV": -0.5}, "notes_on_the_results": {"doubts": ["Its saddle wasn't followed down to the reactants and the products."]}}]}}, "precursor_on_a_layer_with_one_molecule_missing": {"W(110)": {"whole_molecule": {"held_by": "no bond or hydrogen bond, going by distances", "shortest_distances_Å": {"its H to an inhibitor's H": 2.21}, "height_of_its_Hf_above_the_undisturbed_layer's_highest_heavy_atom_Å": 4.2, "bader_charge_of_the_bound_molecule_e": 0.0, "binding_energy_eV": {"r²SCAN+rVV10": -0.55, "rev-vdW-DF2": -0.46, "optB88-vdW": -0.73, "spread": "0.27 eV (49%)"}, "vibrations": "estimated", "desorption": {"log10_rate_constant_per_second": {"r²SCAN+rVV10": ["at once", "at once", "at once"], "rev-vdW-DF2": ["at once", "at once", "at once"], "optB88-vdW": [11.4, 12.8, "at once"]}}}, "fastest_reaction_by_r²SCAN+rVV10_at_250_C": {"equation": "Hf(MeCp)₂Me(OMe) → C₁₄H₁₉HfO* + H*, by C–H scission", "doubts": ["Some of these results are doubtful; see the notes after them."], "sort": "scission of one of its C–H bonds", "lengths_at_its_top_Å": {"C–H, parting": 1.89}, "vibrations": "estimated", "log10_prefactor_per_second_at_250_C": 10.2, "notes_on_the_results": {"doubts": ["Its saddle wasn't followed down to the reactants and the products.", "Its product has a HfC₁₄H₁₉O with no bond to the face or the layer. Whether that would stay wasn't calculated."]}}}, "Si₃N₄": {"cell": "1.16 nm², with 121 atoms in the slab and its layer, 1×1 k-points and a cutoff of 540 eV", "whole_molecule": {"held_by": "no bond or hydrogen bond, going by distances", "shortest_distances_Å": {"its H to an inhibitor's O": 2.39}, "height_of_its_Hf_above_the_undisturbed_layer's_highest_heavy_atom_Å": 1.6, "bader_charge_of_the_bound_molecule_e": 0.02, "binding_energy_eV": {"r²SCAN+rVV10": -1.07, "rev-vdW-DF2": -0.95, "optB88-vdW": -1.34, "HSE06-D3(BJ)": -1.11, "ωB97M-V": -1.22, "spread": "0.39 eV (36%)"}, "vibrations": "estimated", "desorption": {"log10_prefactor_per_second_at_250_C": 18.8, "log10_rate_constant_per_second": {"r²SCAN+rVV10": [7.3, 9.6, 11.0], "rev-vdW-DF2": [8.8, 10.7, 12.0], "optB88-vdW": [4.1, 7.0, 8.8], "HSE06-D3(BJ)": [6.9, 9.2, 10.7], "ωB97M-V": [5.6, 8.1, 9.8], "spread": [4.7, 3.7, 3.2]}}}, "fastest_reaction_by_r²SCAN+rVV10_at_250_C": {"equation": "N–H* + Hf(MeCp)₂Me(OMe) → N–Hf(MeCp)₂(OMe)* + CH₄", "sort": "exchange of its Me with the face's N–H", "lengths_at_its_top_Å": {"N–H, parting": 1.29, "Hf–C, parting": 2.42, "H–C, forming": 1.45, "Hf–N, forming": 2.47}, "reaction_energy_with_the_by_product_in_the_gas_eV": {"r²SCAN+rVV10": -1.0, "rev-vdW-DF2": -0.79, "optB88-vdW": -1.25, "HSE06-D3(BJ)": -1.02, "ωB97M-V": -1.08, "spread": "0.46 eV (46%)"}, "vibrations": "estimated", "log10_prefactor_per_second_at_250_C": 11.9}, "other_reactions": [{"equation": "N–H* + Hf(MeCp)₂Me(OMe) → N–Hf(MeCp)₂Me* + MeOH", "doubts": ["Some of these results are doubtful; see the notes after them."], "r²SCAN+rVV10": {"reaction_energy_with_the_by_product_in_the_gas_eV": 1.23}, "notes_on_the_results": {"doubts": ["Its product is a lower form that another search met, perhaps at another place, and no path to that form was searched."]}}, {"equation": "[C₂H₃O₂]* + Hf(MeCp)₂Me(OMe) → Me* + [C₂H₃O₂]Hf(MeCp)₂(OMe), where the inhibitor's group is in square brackets", "doubts": ["Some of these results are doubtful; see the notes after them."], "r²SCAN+rVV10": {"reaction_energy_with_the_by_product_in_the_gas_eV": -0.67}, "notes_on_the_results": {"doubts": ["Its saddle wasn't followed down to the reactants and the products."]}}]}}, "comparison": {"about": "These are calculated steps on ideal slabs, and no forecast of whether or where a film grows, even where the methods agree. A rule that we built on such steps called 22 of 50 published cases of selective deposition rightly (44%), where always saying “no selectivity” gets 25. What follows comes from the same states as the rates above. The precursor's uptake is how often an empty site gains it for at least a second. Where the bound molecule stays that long, every collision is assumed to count, less any that a calculated saddle before that state turns back. Otherwise it's the collisions times the chance of its likeliest reaction that leaves its central atom there. It has a range where a product can fall back or carry that atom off, or where the whole molecule, if it ignored its neighbours, would fill most sites but leaves within a second, as the further step that uses that state up takes a second or no time. Where r²SCAN+rVV10 has a by-product leave within that second, its calculated exit is the further step, and gives no range. By our own criterion the inhibitor stays where a lone molecule takes the layer's form within 100 s at 100 Pa, and then can't return to the gas within a second. A form that loses an H to a metal, or an acidic one to a bare metallic nitride's N or a metal's adsorbed O (whose hop to the metal is assumed), stays instead unless it's over 0.2 eV uphill in free energy, with that H adsorbed or gone as H₂ at 0.1 Pa, and always where we lack the H's energy. The layer is then taken to be complete, unless heat removes one of its molecules, or takes one over the top of a scission on a metal (other than a β hydrogen's), within a second, which may only thin it, and the precursor then has no rate. Nor has it where a form that wouldn't last crosses such a top, or loses one of two fragments other than H, sooner than it returns to the gas. Otherwise, where no form stays the surface is taken to be clean, though a few molecules may still break there, and where only another form does, whose layer wasn't calculated, the precursor has no rate. A layer is full by our own cut-off on what a further molecule gains, and a missing molecule's site is as it was before the inhibitor came. Further bonds, cross-links and reactions of a molecule's leftover ligands are left out, and only a few sorts of loss were searched. A form that has given off a by-product is assumed not to return, though on a hydroxylated oxide it might, by taking a neighbouring OH's proton.", "the_inhibitor's_fate": {"W(110)": {"note": "These leave out a possible way of decomposing, which wasn't searched.", "r²SCAN+rVV10": ["stays", "stays", "stays"], "rev-vdW-DF2": ["stays", "stays", "stays but may not fill its layer"], "optB88-vdW": ["stays", "stays", "stays"]}, "Si₃N₄": {"r²SCAN+rVV10": ["stays", "stays", "stays"], "rev-vdW-DF2": ["stays", "stays", "stays"], "optB88-vdW": ["stays", "stays", "stays"], "HSE06-D3(BJ)": ["stays", "stays", "stays"], "ωB97M-V": ["stays", "stays", "stays"]}}, "log10_of_the_precursor's_uptake_on_W(110)_over_that_on_Si₃N₄": {"without the inhibitor": {"r²SCAN+rVV10": [8.5, 8.6, 8.6], "rev-vdW-DF2": [10.3, 10.1, 9.9], "optB88-vdW": [6.7, 7.1, 7.4], "spread": [3.6, 3.0, 2.5]}}, "at_250_C": {"the inhibitor": "By r²SCAN+rVV10, on W(110) the inhibitor stays, and on Si₃N₄ it stays. On W(110) the layer may decompose far sooner than calculated, by a scission that wasn't searched. On Si₃N₄ H₂O removes a better-held molecule of the layer in very roughly 10^3 s (C₂H₃O₂* + H₂O → AcOH + OH*, -0.1 eV), which may only thin it, as it's crowded. What that leaves can differ from the calculated gap.", "without the inhibitor": "By r²SCAN+rVV10, on W(110) the precursor binds by 3.1 eV and stays, and is assumed to be taken up at every collision, which is an upper limit, as any barrier on its way in is left out. On W(110) its bound state already has a bond far longer than in the gas, and so is partly reacted. On Si₃N₄ the precursor is taken up by reacting (N–H* + Hf(MeCp)₂Me(OMe) → N–Hf(MeCp)₂Me* + MeOH), at about 10^-5 s⁻¹. Its calculated uptake is at least tenfold faster on W(110) by all 3 methods."}}}